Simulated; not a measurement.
{"material": "monolayer InSe on In(001)", "family": "contacts to monolayer semiconductors", "design": {"channel": "InSe", "contact": "In", "face": "(001)"}, "system": "monolayer InSe on In(001)", "channel": "InSe", "contact": "In", "contact_structure": "body-centred tetragonal", "contact_face": "(001)", "method": "One unstrained sheet on a slab of the contact, relaxed in r²SCAN+rVV10 by our DFT code, with 0.1 eV of Gaussian smearing, from a structure that the learned potential PET-MAD had chosen and relaxed. The free sheet's HSE06 band edges, with spin–orbit shifts from r²SCAN in VASP, are placed by the electrostatic potential at the sheet's innermost atoms. The values are the cells' weighted mean.", "check_against_measurements": {"summary": "Against published spectra of 18 monolayers on clean conductors (such as those of Bruix et al.), hole barriers were 0.20 eV off (root mean square, and 0.64 at worst), and the change from one channel to another 0.13 eV off, while three monolayer transistors' electron barriers (Xing et al. and Liu et al.) were 0.16 to 0.63 eV under the calculated ones. The change from one contact to another is much less sure: in those spectra it was 0.23 eV off, no better than predicting no change (0.20), and in devices, mostly of thicker flakes that were calculated as one sheet, it was 0.34 eV off against 0.42, a gain that rests on one laboratory's series, with only 5 of 14 large calculated changes measured at half their size or more. One more measured contact gave no result, as its relaxation didn't settle. A later comparison, with one spectrum each of MoSSe, WSSe, PtTe₂, phosphorene, arsenene and PbI₂ (such as that of Sakano et al.), was worse: their hole barriers were 0.38 eV off (0.73 for phosphorene), and a change of channel 0.41 eV, against 0.73 for predicting none. Beyond those, only the dichalcogenides of Mo and W, PtSe₂, InSe and GaSe were compared. The other properties, the metallic compounds and most of the other contacts weren't.", "properties": {"electron barrier": {"bar": "missed, with an error of 0.23 eV in a change of contact in spectra, against 0.20 for predicting no change, though it met the bar in devices and, over all the spectra, for a change of channel", "least_change_taken_as_resolved": "0.45 eV"}, "hole barrier": {"bar": "missed, with an error of 0.23 eV in a change of contact in spectra, against 0.20 for predicting no change, though it met the bar in devices and, over all the spectra, for a change of channel", "least_change_taken_as_resolved": "0.45 eV"}}, "failed": {"a barrier's change between two contacts, against spectra": "an error in a change of 0.23 eV, against a bar of 0.40 and 0.20 for predicting no change, though it beat that against devices"}}, "limits": "This is an ideal, clean and static contact to an undoped sheet, unlike a metal that is evaporated straight onto one. The free sheet's edges are moved rigidly, which leaves out the contact's screening of the gap and the mixing of their states. Barriers read from transistors can be far lower. Only pure Fe, Co and Ni have spin, and no charge density wave is looked for, though a contact's free top layer can relax into one. The sheet can shift one thin slab's work function by up to about 0.3 eV.", "definitions": "The electron barrier is the sheet's conduction edge less the Fermi level, and the hole barrier the Fermi level less its valence edge. The spacing is between the two facing planes of atoms. The work of separation parts the two without letting either relax.", "free_sheet": {"structure": "GaSe type", "lattice_A": [4.007, 4.007], "ionisation_energy_eV": 6.473, "electron_affinity_eV": 4.061}, "values": {"electron_barrier_eV": 0.125, "hole_barrier_eV": 2.287, "work_function_of_slab_underside_eV": 4.051, "vacuum_level_change_on_adding_sheet_eV": 0.163, "rigid_work_of_separation_J_per_m2": 0.309, "spacing_between_outer_planes_A": 3.268}, "cells": [{"contact_thickness": "4 planes", "contact_strains": [0.0256, -0.0131], "area_A2": 208.59, "weight": 0.5, "values": {"electron_barrier_eV": 0.098, "hole_barrier_eV": 2.314, "work_function_of_slab_underside_eV": 4.029, "vacuum_level_change_on_adding_sheet_eV": 0.159, "rigid_work_of_separation_J_per_m2": 0.301, "spacing_between_outer_planes_A": 3.288}, "largest_force_eV_per_A": 0.007, "structure_from_learned_potential": {"cell_A": [[-4.007, 13.881, 0.0], [-14.025, -3.47, 0.0], [0.0, 0.0, 29.97]], "symbols": ["In", "In", "Se", "Se", "In", "In", "Se", "Se", "In", "In", "Se", "Se", "In", "In", "Se", "Se", "In", "In", "Se", "Se", "In", "In", "Se", "Se", "In", "In", "Se", "Se", "In", "In", "Se", "Se", "In", "In", "Se", "Se", "In", "In", "Se", "Se", "In", "In", "Se", "Se", "In", "In", "Se", "Se", "In", "In", "Se", "Se", "In", "In", "Se", "Se", "In", "In", "Se", "Se", "In", "In", "In", "In", "In", "In", "In", "In", "In", "In", "In", "In", "In", "In", "In", "In", "In", "In", "In", "In", "In", "In", "In", "In", "In", "In", "In", "In", "In", "In", "In", "In", "In", "In", "In", "In", "In", "In", "In", "In", "In", "In", "In", "In", "In", "In", "In", "In", "In", "In", "In", "In", "In", "In", "In", "In", "In", "In", "In", "In", "In", "In", "In", "In", "In", "In", "In", "In", "In", "In", "In", "In", "In", "In", "In", "In", "In", "In", "In", "In"], "positions_A": [[-28.077, 8.126, 21.678], [-28.081, 8.106, 18.869], [-28.076, 10.437, 22.962], [-28.071, 10.432, 17.558], [-30.081, 11.594, 21.686], [-30.081, 11.577, 18.881], [-30.082, 13.908, 22.964], [-30.083, 13.902, 17.575], [-32.088, 15.069, 21.694], [-32.084, 15.079, 18.889], [-32.085, 17.383, 22.969], [-32.089, 17.374, 17.542], [-24.071, 8.127, 21.686], [-24.074, 8.122, 18.878], [-24.069, 10.441, 22.963], [-24.066, 10.431, 17.545], [-26.074, 11.598, 21.683], [-26.067, 11.59, 18.875], [-26.076, 13.91, 22.964], [-26.078, 13.9, 17.541], [-28.079, 15.069, 21.687], [-28.07, 15.065, 18.878], [-28.083, 17.381, 22.967], [-28.081, 17.372, 17.541], [-30.083, 18.537, 21.68], [-30.084, 18.527, 18.87], [-30.082, 20.85, 22.961], [-30.077, 20.841, 17.546], [-20.064, 8.129, 21.694], [-20.059, 8.134, 18.886], [-20.063, 10.446, 22.963], [-20.06, 10.428, 17.53], [-22.068, 11.598, 21.678], [-22.058, 11.582, 18.867], [-22.07, 13.91, 22.961], [-22.067, 13.898, 17.535], [-24.074, 15.065, 21.68], [-24.07, 15.039, 18.871], [-24.075, 17.376, 22.964], [-24.077, 17.372, 17.574], [-26.078, 18.536, 21.688], [-26.09, 18.531, 18.882], [-26.076, 20.85, 22.967], [-26.07, 20.846, 17.568], [-16.057, 8.128, 21.69], [-16.05, 8.127, 18.88], [-16.058, 10.445, 22.961], [-16.052, 10.427, 17.53], [-18.06, 11.597, 21.673], [-18.057, 11.573, 18.86], [-18.062, 13.906, 22.96], [-18.056, 13.901, 17.549], [-20.066, 15.064, 21.681], [-20.069, 15.038, 18.874], [-20.066, 17.375, 22.965], [-20.066, 17.374, 17.584], [-22.07, 18.537, 21.693], [-22.076, 18.545, 18.888], [-22.067, 20.851, 22.97], [-22.068, 20.849, 17.561], [-6.421, 11.811, 14.374], [-4.199, 9.363, 14.41], [-2.003, 6.942, 14.43], [-8.823, 9.717, 14.429], [-6.624, 7.305, 14.437], [-4.42, 4.874, 14.405], [-2.204, 2.412, 14.422], [-0.005, -0.006, 14.417], [-13.435, 10.063, 14.427], [-11.234, 7.657, 14.39], [-9.014, 5.21, 14.398], [-6.8, 2.756, 14.416], [-4.612, 0.353, 14.413], [-15.832, 7.998, 14.374], [-13.611, 5.543, 14.397], [-11.408, 3.11, 14.431], [-9.222, 0.702, 14.417], [-7.024, -1.73, 14.392], [-13.844, 1.058, 14.419], [-11.639, -1.387, 14.416], [-4.107, 11.625, 11.898], [-15.928, 5.726, 11.898], [-13.724, 3.297, 11.898], [-6.512, 9.543, 11.898], [-4.308, 7.114, 11.898], [-2.104, 4.685, 11.898], [-13.925, -1.215, 11.898], [-15.728, 10.237, 11.898], [-11.12, 9.89, 11.898], [-8.916, 7.461, 11.898], [-6.712, 5.032, 11.898], [-4.508, 2.603, 11.898], [-2.304, 0.174, 11.898], [-13.524, 7.808, 11.898], [-11.32, 5.379, 11.898], [-9.116, 2.95, 11.898], [-6.912, 0.52, 11.898], [-8.716, 11.972, 11.898], [-11.52, 0.868, 11.898], [-9.317, -1.562, 11.898], [-15.828, 7.982, 9.466], [-13.624, 5.552, 9.466], [-11.42, 3.123, 9.466], [-4.208, 9.37, 9.466], [-2.004, 6.941, 9.466], [-13.825, 1.041, 9.466], [-11.621, -1.388, 9.466], [-13.424, 10.064, 9.466], [-8.816, 9.717, 9.466], [-6.612, 7.288, 9.466], [-4.408, 4.858, 9.466], [-2.204, 2.429, 9.466], [0.0, 0.0, 9.466], [-11.22, 7.635, 9.466], [-9.016, 5.205, 9.466], [-6.812, 2.776, 9.466], [-4.608, 0.347, 9.466], [-6.411, 11.799, 9.466], [-9.216, 0.694, 9.466], [-7.012, -1.735, 9.466], [-13.524, 7.808, 7.0], [-11.32, 5.379, 7.0], [-9.116, 2.95, 7.0], [-15.928, 5.726, 7.0], [-13.724, 3.297, 7.0], [-11.52, 0.868, 7.0], [-9.317, -1.562, 7.0], [-11.12, 9.89, 7.0], [-6.512, 9.543, 7.0], [-4.308, 7.114, 7.0], [-2.104, 4.685, 7.0], [-13.925, -1.215, 7.0], [-15.728, 10.237, 7.0], [-8.916, 7.461, 7.0], [-6.712, 5.032, 7.0], [-4.508, 2.603, 7.0], [-2.304, 0.174, 7.0], [-4.107, 11.625, 7.0], [-6.912, 0.52, 7.0], [-8.716, 11.972, 7.0]]}, "structure_after_dft": {"cell_A": [[-4.007, 13.881, 0.0], [-14.025, -3.47, 0.0], [0.0, 0.0, 29.97]], "symbols": ["In", "In", "Se", "Se", "In", "In", "Se", "Se", "In", "In", "Se", "Se", "In", "In", "Se", "Se", "In", "In", "Se", "Se", "In", "In", "Se", "Se", "In", "In", "Se", "Se", "In", "In", "Se", "Se", "In", "In", "Se", "Se", "In", "In", "Se", "Se", "In", "In", "Se", "Se", "In", "In", "Se", "Se", "In", "In", "Se", "Se", "In", "In", "Se", "Se", "In", "In", "Se", "Se", "In", "In", "In", "In", "In", "In", "In", "In", "In", "In", "In", "In", "In", "In", "In", "In", "In", "In", "In", "In", "In", "In", "In", "In", "In", "In", "In", "In", "In", "In", "In", "In", "In", "In", "In", "In", "In", "In", "In", "In", "In", "In", "In", "In", "In", "In", "In", "In", "In", "In", "In", "In", "In", "In", "In", "In", "In", "In", "In", "In", "In", "In", "In", "In", "In", "In", "In", "In", "In", "In", "In", "In", "In", "In", "In", "In", "In", "In", "In", "In"], "positions_A": [[-28.083, 8.115, 21.717], [-28.084, 8.109, 18.928], [-28.083, 10.427, 22.995], [-28.081, 10.433, 17.646], [-30.088, 11.587, 21.727], [-30.088, 11.585, 18.941], [-30.086, 13.9, 23.004], [-30.088, 13.906, 17.658], [-32.09, 15.065, 21.74], [-32.085, 15.076, 18.954], [-32.09, 17.379, 23.01], [-32.088, 17.374, 17.636], [-24.076, 8.12, 21.726], [-24.077, 8.123, 18.938], [-24.075, 10.434, 22.999], [-24.077, 10.434, 17.638], [-26.08, 11.59, 21.726], [-26.076, 11.592, 18.939], [-26.081, 13.901, 23.004], [-26.082, 13.902, 17.634], [-28.084, 15.06, 21.731], [-28.076, 15.062, 18.943], [-28.086, 17.373, 23.006], [-28.081, 17.371, 17.638], [-30.088, 18.528, 21.726], [-30.085, 18.527, 18.936], [-30.087, 20.843, 22.996], [-30.081, 20.839, 17.638], [-20.068, 8.123, 21.73], [-20.065, 8.132, 18.942], [-20.068, 10.438, 23.0], [-20.069, 10.431, 17.623], [-22.072, 11.587, 21.72], [-22.067, 11.585, 18.93], [-22.076, 13.898, 22.999], [-22.073, 13.899, 17.629], [-24.079, 15.054, 21.724], [-24.076, 15.046, 18.935], [-24.08, 17.367, 23.002], [-24.074, 17.373, 17.659], [-26.083, 18.529, 21.732], [-26.086, 18.53, 18.945], [-26.079, 20.845, 23.001], [-26.076, 20.844, 17.652], [-16.06, 8.12, 21.728], [-16.054, 8.126, 18.938], [-16.062, 10.436, 22.998], [-16.058, 10.427, 17.623], [-18.065, 11.584, 21.715], [-18.063, 11.575, 18.925], [-18.067, 13.896, 22.994], [-18.063, 13.9, 17.64], [-20.072, 15.053, 21.725], [-20.073, 15.043, 18.938], [-20.07, 17.367, 23.001], [-20.068, 17.377, 17.675], [-22.075, 18.534, 21.74], [-22.078, 18.542, 18.956], [-22.072, 20.85, 23.008], [-22.071, 20.846, 17.65], [-6.399, 11.776, 14.334], [-4.202, 9.342, 14.359], [-2.002, 6.942, 14.384], [-8.842, 9.715, 14.367], [-6.642, 7.311, 14.369], [-4.42, 4.892, 14.348], [-2.198, 2.435, 14.348], [-0.002, -0.004, 14.354], [-13.454, 10.071, 14.359], [-11.25, 7.651, 14.35], [-9.012, 5.208, 14.339], [-6.774, 2.756, 14.355], [-4.58, 0.329, 14.354], [-15.836, 7.974, 14.336], [-13.607, 5.525, 14.342], [-11.386, 3.1, 14.372], [-9.195, 0.697, 14.36], [-7.018, -1.734, 14.347], [-13.829, 1.073, 14.36], [-11.636, -1.369, 14.348], [-4.107, 11.625, 11.858], [-15.928, 5.726, 11.858], [-13.724, 3.297, 11.858], [-6.512, 9.543, 11.858], [-4.308, 7.114, 11.858], [-2.104, 4.685, 11.858], [-13.925, -1.215, 11.858], [-15.728, 10.237, 11.858], [-11.12, 9.89, 11.858], [-8.916, 7.461, 11.858], [-6.712, 5.032, 11.858], [-4.508, 2.603, 11.858], [-2.304, 0.174, 11.858], [-13.524, 7.808, 11.858], [-11.32, 5.379, 11.858], [-9.116, 2.95, 11.858], [-6.912, 0.52, 11.858], [-8.716, 11.972, 11.858], [-11.52, 0.868, 11.858], [-9.317, -1.562, 11.858], [-15.828, 7.982, 9.417], [-13.624, 5.552, 9.417], [-11.42, 3.123, 9.417], [-4.208, 9.37, 9.417], [-2.004, 6.941, 9.417], [-13.825, 1.041, 9.417], [-11.621, -1.388, 9.417], [-13.424, 10.064, 9.417], [-8.816, 9.717, 9.417], [-6.612, 7.288, 9.417], [-4.408, 4.858, 9.417], [-2.204, 2.429, 9.417], [0.0, 0.0, 9.417], [-11.22, 7.635, 9.417], [-9.016, 5.205, 9.417], [-6.812, 2.776, 9.417], [-4.608, 0.347, 9.417], [-6.411, 11.799, 9.417], [-9.216, 0.694, 9.417], [-7.012, -1.735, 9.417], [-13.524, 7.808, 6.955], [-11.32, 5.379, 6.955], [-9.116, 2.95, 6.955], [-15.928, 5.726, 6.955], [-13.724, 3.297, 6.955], [-11.52, 0.868, 6.955], [-9.317, -1.562, 6.955], [-11.12, 9.89, 6.955], [-6.512, 9.543, 6.955], [-4.308, 7.114, 6.955], [-2.104, 4.685, 6.955], [-13.925, -1.215, 6.955], [-15.728, 10.237, 6.955], [-8.916, 7.461, 6.955], [-6.712, 5.032, 6.955], [-4.508, 2.603, 6.955], [-2.304, 0.174, 6.955], [-4.107, 11.625, 6.955], [-6.912, 0.52, 6.955], [-8.716, 11.972, 6.955]]}}, {"contact_thickness": "5 planes", "contact_strains": [0.0256, -0.0131], "area_A2": 208.59, "weight": 0.5, "values": {"electron_barrier_eV": 0.151, "hole_barrier_eV": 2.261, "work_function_of_slab_underside_eV": 4.072, "vacuum_level_change_on_adding_sheet_eV": 0.167, "rigid_work_of_separation_J_per_m2": 0.316, "spacing_between_outer_planes_A": 3.247}, "largest_force_eV_per_A": 0.027, "structure_from_learned_potential": {"cell_A": [[-4.007, 13.881, 0.0], [-14.025, -3.47, 0.0], [0.0, 0.0, 32.473]], "symbols": ["In", "In", "Se", "Se", "In", "In", "Se", "Se", "In", "In", "Se", "Se", "In", "In", "Se", "Se", "In", "In", "Se", "Se", "In", "In", "Se", "Se", "In", "In", "Se", "Se", "In", "In", "Se", "Se", "In", "In", "Se", "Se", "In", "In", "Se", "Se", "In", "In", "Se", "Se", "In", "In", "Se", "Se", "In", "In", "Se", "Se", "In", "In", "Se", "Se", "In", "In", "Se", "Se", "In", "In", "In", "In", "In", "In", "In", "In", "In", "In", "In", "In", "In", "In", "In", "In", "In", "In", "In", "In", "In", "In", "In", "In", "In", "In", "In", "In", "In", "In", "In", "In", "In", "In", "In", "In", "In", "In", "In", "In", "In", "In", "In", "In", "In", "In", "In", "In", "In", "In", "In", "In", "In", "In", "In", "In", "In", "In", "In", "In", "In", "In", "In", "In", "In", "In", "In", "In", "In", "In", "In", "In", "In", "In", "In", "In", "In", "In", "In", "In", "In", "In", "In", "In", "In", "In", "In", "In", "In", "In", "In", "In", "In", "In", "In", "In", "In", "In", "In", "In"], "positions_A": [[-28.081, 8.128, 24.183], [-28.084, 8.109, 21.374], [-28.081, 10.439, 25.467], [-28.076, 10.435, 20.064], [-30.085, 11.596, 24.19], [-30.086, 11.581, 21.384], [-30.086, 13.91, 25.468], [-30.088, 13.905, 20.079], [-32.092, 15.07, 24.197], [-32.089, 15.078, 21.39], [-32.089, 17.384, 25.472], [-32.093, 17.376, 20.051], [-24.075, 8.129, 24.19], [-24.078, 8.124, 21.383], [-24.074, 10.443, 25.468], [-24.073, 10.434, 20.057], [-26.078, 11.599, 24.189], [-26.074, 11.593, 21.382], [-26.08, 13.912, 25.469], [-26.083, 13.902, 20.05], [-28.083, 15.071, 24.191], [-28.075, 15.066, 21.382], [-28.086, 17.383, 25.471], [-28.084, 17.374, 20.05], [-30.087, 18.539, 24.185], [-30.088, 18.53, 21.375], [-30.087, 20.851, 25.466], [-30.081, 20.843, 20.055], [-20.068, 8.131, 24.196], [-20.064, 8.135, 21.389], [-20.067, 10.447, 25.467], [-20.066, 10.431, 20.04], [-22.072, 11.6, 24.183], [-22.064, 11.585, 21.373], [-22.074, 13.912, 25.465], [-22.072, 13.9, 20.044], [-24.078, 15.067, 24.184], [-24.075, 15.042, 21.375], [-24.078, 17.378, 25.468], [-24.08, 17.374, 20.078], [-26.082, 18.538, 24.192], [-26.092, 18.533, 21.386], [-26.08, 20.852, 25.471], [-26.074, 20.848, 20.074], [-16.061, 8.13, 24.193], [-16.055, 8.129, 21.383], [-16.062, 10.446, 25.465], [-16.056, 10.43, 20.04], [-18.064, 11.599, 24.177], [-18.061, 11.576, 21.366], [-18.066, 13.909, 25.464], [-18.061, 13.903, 20.057], [-20.07, 15.066, 24.184], [-20.073, 15.043, 21.377], [-20.07, 17.378, 25.469], [-20.07, 17.376, 20.085], [-22.074, 18.539, 24.196], [-22.079, 18.544, 21.389], [-22.071, 20.852, 25.473], [-22.072, 20.851, 20.068], [-6.413, 11.806, 16.845], [-4.197, 9.363, 16.886], [-2.001, 6.942, 16.905], [-8.823, 9.719, 16.903], [-6.622, 7.304, 16.909], [-4.416, 4.873, 16.879], [-2.201, 2.414, 16.891], [-0.002, -0.005, 16.887], [-13.434, 10.061, 16.898], [-11.231, 7.654, 16.868], [-9.012, 5.21, 16.87], [-6.797, 2.758, 16.888], [-4.606, 0.352, 16.886], [-15.831, 7.997, 16.85], [-13.61, 5.544, 16.872], [-11.405, 3.11, 16.905], [-9.217, 0.7, 16.891], [-7.02, -1.73, 16.864], [-13.839, 1.056, 16.893], [-11.635, -1.386, 16.886], [-4.107, 11.625, 14.388], [-15.928, 5.726, 14.388], [-13.724, 3.297, 14.388], [-6.512, 9.543, 14.388], [-4.308, 7.114, 14.388], [-2.104, 4.685, 14.388], [-13.925, -1.215, 14.388], [-15.728, 10.237, 14.388], [-11.12, 9.89, 14.388], [-8.916, 7.461, 14.388], [-6.712, 5.032, 14.388], [-4.508, 2.603, 14.388], [-2.304, 0.174, 14.388], [-13.524, 7.808, 14.388], [-11.32, 5.379, 14.388], [-9.116, 2.95, 14.388], [-6.912, 0.52, 14.388], [-8.716, 11.972, 14.388], [-11.52, 0.868, 14.388], [-9.317, -1.562, 14.388], [-15.828, 7.982, 11.921], [-13.624, 5.552, 11.921], [-11.42, 3.123, 11.921], [-4.208, 9.37, 11.921], [-2.004, 6.941, 11.921], [-13.825, 1.041, 11.921], [-11.621, -1.388, 11.921], [-13.424, 10.064, 11.921], [-8.816, 9.717, 11.921], [-6.612, 7.288, 11.921], [-4.408, 4.858, 11.921], [-2.204, 2.429, 11.921], [0.0, 0.0, 11.921], [-11.22, 7.635, 11.921], [-9.016, 5.205, 11.921], [-6.812, 2.776, 11.921], [-4.608, 0.347, 11.921], [-6.411, 11.799, 11.921], [-9.216, 0.694, 11.921], [-7.012, -1.735, 11.921], [-13.524, 7.808, 9.463], [-11.32, 5.379, 9.463], [-9.116, 2.95, 9.463], [-15.928, 5.726, 9.463], [-13.724, 3.297, 9.463], [-11.52, 0.868, 9.463], [-9.317, -1.562, 9.463], [-11.12, 9.89, 9.463], [-6.512, 9.543, 9.463], [-4.308, 7.114, 9.463], [-2.104, 4.685, 9.463], [-13.925, -1.215, 9.463], [-15.728, 10.237, 9.463], [-8.916, 7.461, 9.463], [-6.712, 5.032, 9.463], [-4.508, 2.603, 9.463], [-2.304, 0.174, 9.463], [-4.107, 11.625, 9.463], [-6.912, 0.52, 9.463], [-8.716, 11.972, 9.463], [-11.22, 7.635, 7.0], [-9.016, 5.205, 7.0], [-6.812, 2.776, 7.0], [-13.624, 5.552, 7.0], [-11.42, 3.123, 7.0], [-9.216, 0.694, 7.0], [-7.012, -1.735, 7.0], [-8.816, 9.717, 7.0], [-4.208, 9.37, 7.0], [-2.004, 6.941, 7.0], [-13.825, 1.041, 7.0], [-11.621, -1.388, 7.0], [-13.424, 10.064, 7.0], [-6.612, 7.288, 7.0], [-4.408, 4.858, 7.0], [-2.204, 2.429, 7.0], [0.0, 0.0, 7.0], [-15.828, 7.982, 7.0], [-4.608, 0.347, 7.0], [-6.411, 11.799, 7.0]]}, "structure_after_dft": {"cell_A": [[-4.007, 13.881, 0.0], [-14.025, -3.47, 0.0], [0.0, 0.0, 32.473]], "symbols": ["In", "In", "Se", "Se", "In", "In", "Se", "Se", "In", "In", "Se", "Se", "In", "In", "Se", "Se", "In", "In", "Se", "Se", "In", "In", "Se", "Se", "In", "In", "Se", "Se", "In", "In", "Se", "Se", "In", "In", "Se", "Se", "In", "In", "Se", "Se", "In", "In", "Se", "Se", "In", "In", "Se", "Se", "In", "In", "Se", "Se", "In", "In", "Se", "Se", "In", "In", "Se", "Se", "In", "In", "In", "In", "In", "In", "In", "In", "In", "In", "In", "In", "In", "In", "In", "In", "In", "In", "In", "In", "In", "In", "In", "In", "In", "In", "In", "In", "In", "In", "In", "In", "In", "In", "In", "In", "In", "In", "In", "In", "In", "In", "In", "In", "In", "In", "In", "In", "In", "In", "In", "In", "In", "In", "In", "In", "In", "In", "In", "In", "In", "In", "In", "In", "In", "In", "In", "In", "In", "In", "In", "In", "In", "In", "In", "In", "In", "In", "In", "In", "In", "In", "In", "In", "In", "In", "In", "In", "In", "In", "In", "In", "In", "In", "In", "In", "In", "In", "In", "In"], "positions_A": [[-28.077, 8.113, 24.144], [-28.091, 8.113, 21.356], [-28.083, 10.425, 25.422], [-28.088, 10.438, 20.071], [-30.087, 11.586, 24.153], [-30.094, 11.59, 21.369], [-30.087, 13.898, 25.432], [-30.096, 13.914, 20.088], [-32.09, 15.066, 24.169], [-32.092, 15.088, 21.387], [-32.086, 17.38, 25.44], [-32.099, 17.383, 20.062], [-24.069, 8.121, 24.155], [-24.084, 8.13, 21.37], [-24.075, 10.434, 25.429], [-24.089, 10.439, 20.063], [-26.08, 11.591, 24.156], [-26.084, 11.599, 21.37], [-26.081, 13.902, 25.435], [-26.092, 13.907, 20.058], [-28.084, 15.06, 24.16], [-28.082, 15.07, 21.375], [-28.082, 17.374, 25.434], [-28.088, 17.377, 20.064], [-30.084, 18.527, 24.152], [-30.094, 18.536, 21.364], [-30.082, 20.842, 25.424], [-30.086, 20.847, 20.06], [-20.063, 8.124, 24.16], [-20.075, 8.143, 21.375], [-20.066, 10.439, 25.43], [-20.08, 10.436, 20.045], [-22.072, 11.585, 24.147], [-22.077, 11.59, 21.359], [-22.074, 13.898, 25.426], [-22.081, 13.902, 20.049], [-24.079, 15.05, 24.15], [-24.083, 15.047, 21.363], [-24.076, 17.364, 25.426], [-24.079, 17.379, 20.089], [-26.079, 18.529, 24.158], [-26.092, 18.536, 21.374], [-26.074, 20.843, 25.431], [-26.084, 20.85, 20.078], [-16.056, 8.121, 24.157], [-16.062, 8.139, 21.371], [-16.058, 10.437, 25.426], [-16.065, 10.434, 20.042], [-18.062, 11.58, 24.14], [-18.071, 11.579, 21.35], [-18.067, 13.893, 25.417], [-18.069, 13.906, 20.062], [-20.072, 15.05, 24.148], [-20.081, 15.045, 21.362], [-20.068, 17.362, 25.428], [-20.075, 17.384, 20.104], [-22.071, 18.534, 24.169], [-22.083, 18.552, 21.388], [-22.068, 20.849, 25.438], [-22.079, 20.855, 20.08], [-6.401, 11.782, 16.801], [-4.203, 9.352, 16.824], [-2.001, 6.944, 16.853], [-8.849, 9.72, 16.832], [-6.643, 7.312, 16.831], [-4.418, 4.886, 16.815], [-2.198, 2.431, 16.818], [-0.004, -0.004, 16.816], [-13.457, 10.068, 16.826], [-11.249, 7.653, 16.827], [-9.014, 5.21, 16.802], [-6.778, 2.759, 16.824], [-4.576, 0.333, 16.817], [-15.835, 7.98, 16.807], [-13.607, 5.534, 16.805], [-11.384, 3.101, 16.837], [-9.189, 0.693, 16.824], [-7.017, -1.732, 16.812], [-13.826, 1.067, 16.824], [-11.635, -1.377, 16.818], [-4.107, 11.625, 14.356], [-15.928, 5.726, 14.356], [-13.724, 3.297, 14.356], [-6.512, 9.543, 14.356], [-4.308, 7.114, 14.356], [-2.104, 4.685, 14.356], [-13.925, -1.215, 14.356], [-15.728, 10.237, 14.356], [-11.12, 9.89, 14.356], [-8.916, 7.461, 14.356], [-6.712, 5.032, 14.356], [-4.508, 2.603, 14.356], [-2.304, 0.174, 14.356], [-13.524, 7.808, 14.356], [-11.32, 5.379, 14.356], [-9.116, 2.95, 14.356], [-6.912, 0.52, 14.356], [-8.716, 11.972, 14.356], [-11.52, 0.868, 14.356], [-9.317, -1.562, 14.356], [-15.828, 7.982, 11.922], [-13.624, 5.552, 11.922], [-11.42, 3.123, 11.922], [-4.208, 9.37, 11.922], [-2.004, 6.941, 11.922], [-13.825, 1.041, 11.922], [-11.621, -1.388, 11.922], [-13.424, 10.064, 11.922], [-8.816, 9.717, 11.922], [-6.612, 7.288, 11.922], [-4.408, 4.858, 11.922], [-2.204, 2.429, 11.922], [0.0, 0.0, 11.922], [-11.22, 7.635, 11.922], [-9.016, 5.205, 11.922], [-6.812, 2.776, 11.922], [-4.608, 0.347, 11.922], [-6.411, 11.799, 11.922], [-9.216, 0.694, 11.922], [-7.012, -1.735, 11.922], [-13.524, 7.808, 9.514], [-11.32, 5.379, 9.514], [-9.116, 2.95, 9.514], [-15.928, 5.726, 9.514], [-13.724, 3.297, 9.514], [-11.52, 0.868, 9.514], [-9.317, -1.562, 9.514], [-11.12, 9.89, 9.514], [-6.512, 9.543, 9.514], [-4.308, 7.114, 9.514], [-2.104, 4.685, 9.514], [-13.925, -1.215, 9.514], [-15.728, 10.237, 9.514], [-8.916, 7.461, 9.514], [-6.712, 5.032, 9.514], [-4.508, 2.603, 9.514], [-2.304, 0.174, 9.514], [-4.107, 11.625, 9.514], [-6.912, 0.52, 9.514], [-8.716, 11.972, 9.514], [-11.22, 7.635, 7.088], [-9.016, 5.205, 7.088], [-6.812, 2.776, 7.088], [-13.624, 5.552, 7.088], [-11.42, 3.123, 7.088], [-9.216, 0.694, 7.088], [-7.012, -1.735, 7.088], [-8.816, 9.717, 7.088], [-4.208, 9.37, 7.088], [-2.004, 6.941, 7.088], [-13.825, 1.041, 7.088], [-11.621, -1.388, 7.088], [-13.424, 10.064, 7.088], [-6.612, 7.288, 7.088], [-4.408, 4.858, 7.088], [-2.204, 2.429, 7.088], [0.0, 0.0, 7.088], [-15.828, 7.982, 7.088], [-4.608, 0.347, 7.088], [-6.411, 11.799, 7.088]]}}], "notes_on_the_results": {"notes": ["in the slab's own method the sheet's conduction edge lies at −0.02 eV from the Fermi level, so with 0.1 eV of smearing electrons enter that band and hold the Fermi level there; the electron barrier uses HSE06's edge with its spin–orbit shift, which lies at +0.15 eV from that one"]}, "run_times": ["starting structure from the learned potential PET-MAD, 2 runs (140 to 160 atoms): 32 to 37 s each on 16 vCPUs (AMD EPYC, Intel Xeon).", "r²SCAN+rVV10 relaxation in our DFT code, 2 runs (140 to 160 atoms): 709 to 1,134 s each on 60 vCPUs (AMD EPYC).", "r²SCAN+rVV10 single point in our DFT code, 2 runs (140 to 160 atoms): 198 to 489 s each on 60 vCPUs (AMD EPYC).", "r²SCAN+rVV10 single points on the whole and its two parts in our DFT code, 2 runs (140 to 160 atoms): 406 to 494 s each on 60 vCPUs (AMD EPYC)."]}